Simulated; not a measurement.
{"formula": "Cs2TlBaBr6", "space_group": "P2_1/c", "property": "electric field gradients and quadrupole couplings", "method": {"name": "r²SCAN+rVV10", "program": "dft", "known_error": "In our tests on 74 crystals, none a known magnet or with a U, 83 quadrupole couplings lay typically 10% from the measured ones, but small ones can be far off, and in four salts with nearly degenerate d orbitals Fe's Mössbauer splittings were mostly 1.6 to 3 times too large."}, "notes": ["The gradients are for atoms at rest. Vzz is the tensor's principal value of largest size. A coupling is the size of eQVzz/h, for the isotope's tabulated quadrupole moment Q (Stone, IAEA, INDC(NDS)-0833, 2021). A site's number counts its element's sites in the structure's order.", "Spin–orbit coupling is left out, which can move the gradients at and beside Tl. In our tests it moved some heavy elements' by next to nothing, and Bi's in Bi₂Se₃ by over half.", "We haven't compared a gradient at Tl with measurement, so the known error doesn't cover it.", "The gradients are those of the magnetic state, whose order, uneven filling of the orbitals or slight distortion can give a site a gradient or an asymmetry that the structure's symmetry forbids. Where it makes a site's atoms differ, the largest is given. An NQR line leaves out the hyperfine field of that order, which would split it.", "The remaining notes are on the crystal's structure and ground state.", "r²SCAN+rVV10 can choose the wrong magnetic order, or give one to a crystal that really has none."], "caution": "Some of these results are doubtful; see the notes after them.", "structure": {"cell": {"a": 7.842, "b": 8.674, "c": 14.154, "beta": 122.7}, "sites": [["Cs", "4e", 0.214, 0.0852, 0.7485], ["Tl", "2a", 0, 0, 0], ["Ba", "2d", 0.5, 0, 0.5], ["Br", "4e", 0.1252, 0.1982, 0.4558], ["Br", "4e", 0.2728, 0.6802, 0.4585], ["Br", "4e", 0.3235, 0.0116, 0.2407]], "relaxed_in": "r²SCAN+rVV10", "starting_structure": "a calculated one from the Alexandria database"}, "values": {"sites": {"Cs": {"Vzz_1e21_V_per_m2": -2.51, "asymmetry": 0.65, "isotope": "133Cs", "quadrupole_coupling_size_MHz": 0.208, "highest_NQR_line_MHz": 0.043}, "Tl": {"Vzz_1e21_V_per_m2": 2.88, "asymmetry": 0.82}, "Ba": {"Vzz_1e21_V_per_m2": 2.37, "asymmetry": 0.78, "isotope": "137Ba", "quadrupole_coupling_size_MHz": 13.5, "highest_NQR_line_MHz": 7.42}, "Br1": {"Vzz_1e21_V_per_m2": 16.3, "asymmetry": 0.13, "Vzz_axis": "towards a neighbouring Tl", "isotope": "79Br", "quadrupole_coupling_size_MHz": 122, "highest_NQR_line_MHz": 61.2}, "Br2": {"Vzz_1e21_V_per_m2": 17.5, "asymmetry": 0.07, "Vzz_axis": "towards a neighbouring Tl", "isotope": "79Br", "quadrupole_coupling_size_MHz": 131, "highest_NQR_line_MHz": 65.4}, "Br3": {"Vzz_1e21_V_per_m2": 17.1, "asymmetry": 0.17, "Vzz_axis": "towards a neighbouring Tl", "isotope": "79Br", "quadrupole_coupling_size_MHz": 128, "highest_NQR_line_MHz": 64.3}}}, "ground_state": {"method": "r²SCAN+rVV10", "program": "dft", "energy_above_hull_meV_per_atom": 97, "magnetic_order": "antiferromagnetic"}, "notes_on_the_results": {"notes": ["By Löwdin's projections, Br1's p orbital along the axis of Vzz holds 1.68 electrons, and the two across it 1.85 each on average; Br2's p orbital along the axis of Vzz holds 1.68 electrons, and the two across it 1.85 each on average; Br3's p orbital along the axis of Vzz holds 1.68 electrons, and the two across it 1.85 each on average. These counts move charge from anions to cations, so they compare only between sites with like neighbours, and to about 0.03 electron. In our tests an imbalance of under 0.2 electron followed the gradient poorly.", "Where the asymmetry is near 1, Vzz's sign and axis say little.", "The remaining notes are on the crystal's structure and ground state.", "The ground state's band edges weren't searched for again with spin–orbit coupling, so its gap with that may be too wide.", "In r²SCAN+rVV10, a gap as narrow as this crystal's is often half the real one, or less.", "By the formula's charges, its Tl has a partly filled s shell, so in the real crystal those ions may split into two valences, and have no moments. In our tests the lowest forms of BaBiO₃, SrBiO₃ and BiO₂ had two Bi sites and no moments."]}, "run_times": {"this_property": ["r²SCAN+rVV10 single point with electric field gradients (40 atoms, 60 k-points, spin-polarised): 3.0 min on 16 vCPUs (Intel Xeon).", "r²SCAN+rVV10 single point (40 atoms, 60 k-points, spin-polarised): 3.4 min on 16 vCPUs (Intel Xeon).", "Together these used 1.7 vCPU-hours."]}}